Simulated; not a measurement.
{"series": "HCOOH* → HCOO* + H* on Rh(111)", "what_changes": "the layer that covers the face", "about": "These values are gathered from the members' own records, and the series may have further members that aren't given here. A pair of members is compared in the methods that have both. The methods disagree on it if two put it in opposite orders, each by more than any stated margin, and it's otherwise too close to tell if one is within that margin. Signs are counted likewise. A percentage is null where the mean size is within the margin. Agreement between methods doesn't show that they're right.", "quantities": [{"quantity": "the top above the free molecule, in eV", "methods_and_checks": ["Plane-wave PAW DFT. rev-vdW-DF2 made the structures and vibrations, from starts that learned potentials proposed, and r²SCAN+rVV10, optB88-vdW and RPBE are single points on those structures. optB88-vdW is close kin to rev-vdW-DF2, so their agreement shows little. RPBE has no dispersion, so it binds large fragments too weakly, to the slab and to each other. A star marks what is adsorbed. Energies are electronic, with no zero-point energy unless they say so. PET-MAD ran with D3 dispersion. A covered cell keeps its whole layer, and no barrier to getting through that is counted. Against 15 barriers of small molecules on Ru, Rh, Ir and NiAl, derived from measurements (three are those of functionals that match molecular beams, one of them RPBE), the mean absolute error was 0.41 eV (46% of the mean size) in rev-vdW-DF2, 0.50 (55%) in r²SCAN+rVV10, 0.35 (39%) in optB88-vdW and 0.16 (18%) in RPBE. On average rev-vdW-DF2 put the 7 from the gas 0.56 eV (77%) too low, the 5 splittings on the surface 0.29 eV (31%) too low and the 3 recombinations 0.28 eV (22%) too high. In rev-vdW-DF2, 29 differences between them of over 0.2 eV (0.87 on average) were 58% off, and 86% had the right sign. So rev-vdW-DF2 missed our pass mark (0.2 eV and 25%, with differences under 50% off and 85% right in sign). RPBE met it. Trends between faces are barely tested. No measured case had a halogen, a precursor or a large ligand, or was on Mo or a silicide. That check is of clean faces. Among spectators only two values were checked, water's binding among O on Ru and CO's barrier to burning among O on Rh (with 0.44 of a layer, against the measured 0.5), and the mean absolute error was 0.18 eV (20% of the mean size) in rev-vdW-DF2, 0.33 (37%) in r²SCAN+rVV10, 0.18 (21%) in optB88-vdW and 0.27 (30%) in RPBE. These are too few for a pass."], "members": [{"member": "none", "rev-vdW-DF2": -0.34, "r²SCAN+rVV10": -0.53, "optB88-vdW": -0.36, "RPBE": 0.38}, {"member": "(Cp)*, 2 in the cell, or 1.3 a nm² (Cp is cyclopentadienyl, C5H5)", "note": "Its own record lists doubts.", "rev-vdW-DF2": -0.45, "r²SCAN+rVV10": -0.63, "optB88-vdW": -0.49, "RPBE": 0.4}, {"member": "acac*, 2 in the cell, or 1.3 a nm² (acac is acetylacetonate, C5H7O2)", "note": "Its own record lists doubts.", "rev-vdW-DF2": -0.41, "r²SCAN+rVV10": -0.6, "optB88-vdW": -0.46, "RPBE": 0.38}, {"member": "hfac*, 2 in the cell, or 1.3 a nm² (hfac is hexafluoroacetylacetonate, C5HO2F6)", "note": "Its own record lists doubts.", "rev-vdW-DF2": -0.42, "r²SCAN+rVV10": -0.65, "optB88-vdW": -0.47, "RPBE": 0.54}, {"member": "(Cp)*, 3 in the cell, or 1.9 a nm² (Cp is cyclopentadienyl, C5H5)", "note": "Its own record lists doubts.", "rev-vdW-DF2": -0.46, "r²SCAN+rVV10": -0.64, "optB88-vdW": -0.51, "RPBE": 0.35}, {"member": "(EtCp)*, 3 in the cell, or 1.9 a nm² (EtCp is ethylcyclopentadienyl, C7H9)", "note": "Its own record lists doubts.", "rev-vdW-DF2": -0.5, "r²SCAN+rVV10": -0.69, "optB88-vdW": -0.57, "RPBE": 0.48}, {"member": "(MeCp)*, 3 in the cell, or 1.9 a nm² (MeCp is methylcyclopentadienyl, C6H7)", "note": "Its own record lists doubts.", "rev-vdW-DF2": -0.45, "r²SCAN+rVV10": -0.62, "optB88-vdW": -0.5, "RPBE": 0.44}, {"member": "acac*, 3 in the cell, or 1.9 a nm² (acac is acetylacetonate, C5H7O2)", "note": "Its own record lists doubts.", "rev-vdW-DF2": -0.53, "r²SCAN+rVV10": -0.74, "optB88-vdW": -0.6, "RPBE": 0.47}, {"member": "Me-amd*, 4 in the cell, or 2.5 a nm² (Me-amd is N,N'-dimethylacetamidinate, C4H9N2)", "note": "Its own record lists doubts.", "rev-vdW-DF2": -0.47, "r²SCAN+rVV10": -0.65, "optB88-vdW": -0.55, "RPBE": 0.58}, {"member": "CH2CHCH2*, 3 in the cell, or 3.0 a nm²", "note": "Its own record lists doubts.", "rev-vdW-DF2": -0.43, "r²SCAN+rVV10": -0.63, "optB88-vdW": -0.47, "RPBE": 0.62}, {"member": "PF3*, 3 in the cell, or 3.0 a nm²", "note": "Its own record lists doubts.", "rev-vdW-DF2": -0.37, "r²SCAN+rVV10": -0.58, "optB88-vdW": -0.42, "RPBE": 0.52}, {"member": "C*, 4 in the cell, or 4.0 a nm²", "note": "Its own record lists doubts.", "rev-vdW-DF2": -0.12, "r²SCAN+rVV10": -0.3, "optB88-vdW": -0.16, "RPBE": 0.66}, {"member": "CH3C*, 4 in the cell, or 4.0 a nm²", "note": "Its own record lists doubts.", "rev-vdW-DF2": -0.5, "r²SCAN+rVV10": -0.67, "optB88-vdW": -0.56, "RPBE": 0.37}, {"member": "CO*, 6 in the cell, or 6.0 a nm²", "note": "Its own record lists doubts.", "rev-vdW-DF2": -0.41, "r²SCAN+rVV10": -0.64, "optB88-vdW": -0.45, "RPBE": 0.55}, {"member": "Cl*, 6 in the cell, or 6.0 a nm²", "note": "Its own record lists doubts.", "rev-vdW-DF2": -0.15, "r²SCAN+rVV10": -0.33, "optB88-vdW": -0.21, "RPBE": 0.77}, {"member": "CO*, 10 in the cell, or 9.9 a nm²", "note": "Its own record lists doubts.", "rev-vdW-DF2": 0.09, "r²SCAN+rVV10": -0.16, "optB88-vdW": 0.0, "RPBE": 1.41}, {"member": "F*, 10 in the cell, or 9.9 a nm²", "note": "Its own record lists doubts.", "rev-vdW-DF2": 0.1, "r²SCAN+rVV10": -0.24, "optB88-vdW": 0.08, "RPBE": 1.34}], "agreement": {"margin": 0.05, "all methods but RPBE": {"on_each_member's_sign": {"agree": 15, "disagree": 2}, "on_each_pair's_order": {"agree": 82, "disagree": 1, "too_close_to_tell": 53}}, "all methods": {"on_each_member's_sign": {"agree": 0, "disagree": 17}, "on_each_pair's_order": {"agree": 61, "disagree": 20, "too_close_to_tell": 55}}, "r²SCAN+rVV10 against rev-vdW-DF2": {"on_each_member's_sign": {"agree": 15, "disagree": 2}, "on_each_pair's_order": {"agree": 83, "disagree": 0, "too_close_to_tell": 53}, "mean_difference": -0.205, "mean_absolute_difference_as_percent_of_the_mean_size": 56.1, "mean_absolute_difference_in_changes_between_members_as_percent_of_their_mean_size": 19.6}, "optB88-vdW against rev-vdW-DF2": {"on_each_member's_sign": {"agree": 16, "disagree": 0, "too_close_to_tell": 1}, "on_each_pair's_order": {"agree": 91, "disagree": 0, "too_close_to_tell": 45}, "mean_difference": -0.0518, "mean_absolute_difference_as_percent_of_the_mean_size": 14.2, "mean_absolute_difference_in_changes_between_members_as_percent_of_their_mean_size": 10.5}, "RPBE against rev-vdW-DF2": {"on_each_member's_sign": {"agree": 2, "disagree": 15}, "on_each_pair's_order": {"agree": 69, "disagree": 14, "too_close_to_tell": 53}, "mean_difference": 0.946, "mean_absolute_difference_as_percent_of_the_mean_size": 259.4, "mean_absolute_difference_in_changes_between_members_as_percent_of_their_mean_size": 85.9}}}]}